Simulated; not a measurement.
{"material": "amorphous SiO₂/largely crystalline HfO₂ with an oxide layer of 75% P and 25% Pr", "family": "dipole layers between amorphous silica and largely crystalline hafnia", "design": {"dopant": "P", "codopant": "Pr", "share": 25}, "added_cations_1e14_per_cm2": {"P": 5.44, "Pr": 1.81}, "method": "Learned potentials made this structure. NEP89 quenched the two films, and PET-MAD relaxed them, and then, with every mass set to 25 u, melted the middle of the stack at 5000 K, held it at 3200 K for 4.5 ps, cooled it to 1400 K in 9 ps and then to 100 K, and relaxed it. r²SCAN in our DFT code at 500 eV (PAW, Γ point, dipole correction) then relaxed it for up to 12 steps, towards 0.12 eV/Å. Atoms tagged 0 stayed where the potentials put them, and those tagged 2 moved as one body. The undoped stacks' and crystalline oxides' values were calculated beforehand in our DFT code, with the same PAW files. A threshold shift is the vacuum step of a blank, which is the same stack with a layer of HfO₂, less this stack's. The learned potential is poor for open 4f shells, so it melted La in place of Pr, and only the DFT relaxation tells the two apart. There Pr is trivalent, with its 4f electrons held in the core, so their levels are left out of the gap. In trials with P alone, no chain of bonds joined the silica to the hafnia in 3 of 16 cells. The shift of such a cell is that of two separate faces with the oxide between them, and not of a bonded gate stack.", "check_against_measurements": "This method missed its check: for six elements, differences between mean shifts were 0.32 V off, where 0.25 was allowed and predicting no change gives 0.44. That supports a large change's direction, and not its size. The other quantities are unchecked. No measured shift was compared for P. No measured shift was compared for Pr.", "limits": "There is no silicon channel, gate metal or fixed charge, and the layer was put at the interface by hand. The potentials have no explicit long-range electrostatics. PET-MAD's energies favour large dipoles more than r²SCAN's do, so it probably exaggerates differences between layers. The slab's free faces can set its gap. The melt's height is fixed by an assumed volume for each oxide, which the added thickness mostly repeats.", "note": "This is one small glass. Its step scatters from glass to glass by 0.6 to 1.2 V, depending on the layer, so only the mean of many is a prediction. A state's shares are as our DFT code divides it among the atoms, and another division would give other shares.", "caution": "Some of these results are doubtful; see the notes after them.", "zero_of_the_shifts": "The blank only adds HfO₂ to HfO₂, which should shift nothing, yet its vacuum step lies 0.26 ± 0.05 V from that of the stack with no layer, for an unknown cause. So the zero of these shifts is unsure by about that much, and those from the blank were mostly more negative than the measured ones.", "threshold_shift_of_all_cells_V": {"mean": -0.481, "standard_error": 0.098, "cells": 127, "mean_from_the_stack_with_no_layer": -0.208}, "r2SCAN": {"vacuum_step_hafnia_less_silica_eV": 0.165, "slab_gap_eV": 4.076, "highest_filled_state_shares": {"Si": 0.0, "O": 0.95, "Hf": 0.05, "P": 0.0, "Pr": 0.0}, "lowest_empty_state_shares": {"Si": 0.21, "O": 0.73, "Hf": 0.03, "P": 0.01, "Pr": 0.02}, "threshold_shift_V": -1.859, "largest_force_left_eV_per_angstrom": 0.117, "dopants": {"P": {"effective_coordination_number": 3.94, "oxygen_bond_angstrom": 1.534, "share_of_its_oxygens_on_Si": 0.33, "share_of_its_oxygens_on_Hf": 0.42}, "Pr": {"effective_coordination_number": 5.94, "oxygen_bond_angstrom": 2.413, "share_of_its_oxygens_on_Si": 0.17, "share_of_its_oxygens_on_Hf": 0.5}}, "Si_O_Si_bridges": 42, "oxygens_on_one_Si": 12, "O_O_bonds": 0}, "structure_from_the_learned_potentials": {"cell_angstrom": [10.5, 10.5, 30.0], "elements": "Si O O O O O Si O O O O O Si Si O Si O O O Si O O O Si O Si Si Si O O Si Si O Si Si Si O O O Si Si O Si O O Si O O O O O Si O Si O O O O Si O Si O Si O O O O O O O O O O O O O O O Hf Hf O O O O O Hf Hf Hf Hf O O O O O O O Hf O Hf Hf O Hf O Hf Hf O O O O O Hf O O O O O O Hf O O O Hf O O Hf Hf O Hf O O Hf O Hf Hf O Hf O O O O O O Hf Hf O O O O O O P O O P Pr Pr O O O O P P O P O O P O O O", "tags": "11011111001111111000010010000111011000100000100000101010101000101110011111122212122121211121221121222221222111211212211212111112221221221112221111111111111111111111111111", "positions_angstrom": [[0.206, 0.764, 11.342], [0.237, 8.212, 12.961], [5.498, 1.942, 7.697], [5.12, 7.49, 11.781], [9.684, 0.979, 12.596], [3.566, 8.126, 9.778], [2.58, 6.927, 9.291], [1.78, 0.979, 11.663], [8.62, 5.064, 6.598], [3.021, 6.167, 7.904], [4.365, 1.761, 12.179], [7.0, 0.866, 12.296], [4.958, 8.512, 10.518], [8.292, 0.222, 13.045], [4.776, 4.898, 11.526], [8.515, 0.143, 16.217], [7.093, 6.06, 11.159], [2.45, 4.68, 5.694], [6.457, 4.384, 7.926], [3.416, 8.642, 6.158], [3.221, 0.674, 7.337], [8.473, 5.785, 9.062], [1.993, 8.897, 6.954], [6.089, 3.212, 6.875], [8.676, 6.215, 13.733], [8.752, 9.887, 7.22], [2.376, 6.126, 6.389], [6.188, 8.374, 7.709], [5.011, 3.895, 5.872], [5.001, 9.957, 11.236], [3.154, 4.891, 11.571], [5.402, 0.537, 12.38], [9.232, 0.253, 5.92], [8.598, 5.979, 10.648], [9.416, 4.781, 13.236], [0.744, 7.982, 7.481], [3.233, 3.182, 7.69], [9.786, 8.64, 7.392], [1.109, 7.564, 9.015], [7.53, 5.58, 7.713], [8.826, 3.444, 6.499], [0.48, 1.343, 7.537], [0.002, 1.269, 5.978], [3.533, 9.895, 5.128], [2.487, 5.856, 10.484], [3.462, 3.5, 6.091], [7.404, 2.807, 6.027], [4.726, 8.61, 7.092], [8.807, 0.345, 8.539], [3.287, 2.171, 5.184], [7.638, 9.761, 17.326], [3.953, 1.818, 8.239], [10.466, 9.666, 10.922], [2.821, 0.724, 5.731], [2.556, 3.427, 11.333], [9.991, 2.781, 5.571], [7.484, 5.454, 15.82], [9.069, 2.975, 8.041], [5.783, 6.046, 12.046], [6.768, 6.92, 7.291], [9.789, 1.638, 8.598], [0.836, 6.633, 6.551], [3.061, 1.903, 11.242], [7.237, 9.408, 7.045], [5.202, 0.09, 13.902], [10.322, 1.744, 10.116], [2.368, 3.864, 14.944], [3.229, 7.18, 5.477], [1.272, 0.677, 5.217], [9.297, 4.848, 11.595], [8.099, 0.036, 14.613], [6.097, 8.463, 9.346], [3.512, 8.25, 16.884], [8.782, 5.392, 21.129], [6.443, 0.697, 20.108], [10.07, 5.383, 24.823], [2.013, 5.389, 24.862], [7.581, 3.64, 23.054], [4.684, 0.029, 20.631], [0.865, 0.133, 24.443], [10.32, 4.443, 16.545], [10.108, 3.632, 22.865], [2.014, 8.882, 24.862], [1.233, 1.43, 20.138], [4.815, 5.395, 24.804], [10.32, 0.239, 20.812], [3.446, 8.887, 23.328], [8.478, 3.616, 20.237], [8.638, 3.66, 16.216], [8.728, 7.862, 19.006], [4.816, 1.894, 24.806], [2.73, 5.11, 17.423], [10.107, 7.134, 22.866], [4.856, 7.139, 22.845], [7.963, 3.985, 18.189], [8.913, 1.87, 21.176], [8.698, 5.39, 23.35], [5.445, 6.32, 18.773], [8.698, 1.89, 23.35], [0.866, 7.135, 24.444], [7.583, 7.142, 23.054], [6.106, 0.143, 24.437], [4.815, 8.892, 24.802], [5.993, 4.502, 18.225], [0.867, 3.634, 24.445], [2.327, 0.135, 23.044], [4.855, 3.638, 22.849], [5.932, 8.605, 19.945], [1.685, 9.558, 17.832], [3.842, 5.46, 21.187], [6.108, 3.641, 24.437], [5.254, 4.154, 16.45], [8.666, 9.099, 21.254], [7.255, 5.392, 24.867], [3.799, 1.74, 21.201], [2.33, 3.638, 23.047], [10.07, 8.891, 24.822], [0.914, 5.659, 17.658], [10.41, 3.407, 19.295], [2.017, 1.884, 24.862], [9.351, 0.146, 19.063], [6.108, 7.142, 24.434], [6.391, 3.871, 20.257], [0.521, 4.803, 13.483], [4.482, 7.215, 20.46], [3.442, 3.371, 16.774], [3.682, 8.899, 21.29], [3.447, 1.887, 23.33], [7.258, 1.894, 24.872], [7.58, 0.144, 23.056], [4.317, 3.578, 20.649], [7.255, 8.894, 24.868], [3.446, 5.39, 23.33], [7.588, 9.692, 19.608], [2.327, 7.137, 23.043], [8.698, 8.893, 23.348], [0.472, 8.911, 20.177], [4.478, 3.224, 18.664], [1.854, 2.502, 17.939], [4.854, 0.14, 22.849], [10.075, 1.884, 24.818], [10.106, 0.131, 22.863], [9.778, 7.176, 20.648], [10.243, 8.973, 18.155], [8.524, 1.72, 16.502], [9.992, 9.941, 16.303], [8.471, 9.199, 12.358], [2.824, 5.455, 13.058], [0.321, 7.431, 16.974], [9.396, 7.411, 10.92], [1.329, 2.775, 19.358], [0.464, 6.199, 19.503], [1.728, 6.317, 15.079], [7.339, 6.304, 14.567], [1.336, 8.641, 15.207], [5.886, 8.121, 17.015], [2.952, 7.698, 19.18], [8.749, 3.649, 14.121], [3.916, 9.997, 18.766], [6.206, 5.745, 13.606], [3.013, 8.885, 18.194], [1.859, 5.085, 14.243], [5.183, 10.14, 16.239], [9.814, 8.573, 11.85], [2.273, 3.699, 20.106], [3.004, 10.082, 14.822], [4.305, 0.288, 15.201], [3.619, 1.551, 9.766], [4.018, 1.731, 15.554], [6.984, 7.713, 14.919]]}, "structure_after_r2SCAN": {"cell_angstrom": [10.5, 10.5, 30.0], "elements": "Si O O O O O Si O O O O O Si Si O Si O O O Si O O O Si O Si Si Si O O Si Si O Si Si Si O O O Si Si O Si O O Si O O O O O Si O Si O O O O Si O Si O Si O O O O O O O O O O O O O O O Hf Hf O O O O O Hf Hf Hf Hf O O O O O O O Hf O Hf Hf O Hf O Hf Hf O O O O O Hf O O O O O O Hf O O O Hf O O Hf Hf O Hf O O Hf O Hf Hf O Hf O O O O O O Hf Hf O O O O O O P O O P Pr Pr O O O O P P O P O O P O O O", "tags": "11011111001111111000010010000111011000100000100000101010101000101110011111122212122121211121221121222221222111211212211212111112221221221112221111111111111111111111111111", "positions_angstrom": [[0.208, 0.736, 11.323], [0.188, 8.241, 12.942], [5.498, 1.942, 7.697], [5.099, 7.53, 11.767], [9.649, 0.917, 12.545], [3.561, 8.12, 9.74], [2.564, 6.931, 9.285], [1.775, 0.98, 11.65], [8.62, 5.064, 6.598], [3.021, 6.167, 7.904], [4.364, 1.8, 12.144], [6.959, 0.84, 12.193], [4.934, 8.532, 10.494], [8.236, 0.162, 12.932], [4.76, 4.949, 11.384], [8.383, -0.035, 16.068], [7.073, 6.169, 11.064], [2.45, 4.68, 5.694], [6.457, 4.384, 7.926], [3.416, 8.642, 6.158], [3.221, 0.674, 7.337], [8.492, 5.796, 9.021], [1.993, 8.897, 6.954], [6.089, 3.212, 6.875], [8.661, 6.104, 13.673], [8.752, 9.887, 7.22], [2.376, 6.126, 6.389], [6.188, 8.374, 7.709], [5.011, 3.895, 5.872], [4.929, 9.993, 11.154], [3.144, 4.882, 11.5], [5.361, 0.538, 12.321], [9.232, 0.253, 5.92], [8.584, 5.979, 10.608], [9.356, 4.662, 13.128], [0.744, 7.982, 7.481], [3.233, 3.182, 7.69], [9.786, 8.64, 7.392], [1.101, 7.573, 9.006], [7.53, 5.58, 7.713], [8.826, 3.444, 6.499], [0.48, 1.343, 7.537], [0.002, 1.269, 5.978], [3.533, 9.895, 5.128], [2.427, 5.87, 10.469], [3.462, 3.5, 6.091], [7.404, 2.807, 6.027], [4.726, 8.61, 7.092], [8.807, 0.345, 8.539], [3.287, 2.171, 5.184], [7.451, 9.622, 17.148], [3.953, 1.818, 8.239], [10.498, 9.644, 10.867], [2.821, 0.724, 5.731], [2.554, 3.424, 11.216], [9.991, 2.781, 5.571], [7.395, 5.286, 15.698], [9.069, 2.975, 8.041], [5.767, 6.075, 11.96], [6.768, 6.92, 7.291], [9.789, 1.638, 8.598], [0.836, 6.633, 6.551], [3.052, 1.901, 11.218], [7.237, 9.408, 7.045], [5.132, 0.027, 13.806], [10.331, 1.735, 10.107], [2.238, 3.711, 14.775], [3.229, 7.18, 5.477], [1.272, 0.677, 5.217], [9.189, 4.769, 11.493], [7.971, -0.105, 14.466], [6.09, 8.48, 9.335], [3.365, 8.108, 16.708], [8.537, 5.27, 20.934], [6.231, 0.592, 19.919], [9.842, 5.266, 24.614], [1.785, 5.271, 24.654], [7.353, 3.523, 22.846], [4.464, -0.072, 20.424], [0.637, 0.016, 24.234], [10.2, 4.259, 16.344], [9.88, 3.515, 22.657], [1.786, 8.765, 24.654], [1.012, 1.315, 19.952], [4.587, 5.277, 24.595], [10.106, 0.108, 20.612], [3.218, 8.77, 23.119], [8.289, 3.486, 20.049], [8.527, 3.479, 16.059], [8.495, 7.704, 18.822], [4.588, 1.777, 24.597], [2.527, 4.97, 17.265], [9.879, 7.017, 22.658], [4.628, 7.022, 22.637], [7.812, 3.83, 17.997], [8.71, 1.738, 20.953], [8.47, 5.273, 23.142], [5.291, 6.169, 18.581], [8.47, 1.773, 23.141], [0.638, 7.018, 24.236], [7.356, 7.025, 22.846], [5.878, 0.025, 24.229], [4.587, 8.775, 24.593], [5.837, 4.356, 18.028], [0.639, 3.517, 24.236], [2.099, 0.017, 22.836], [4.627, 3.52, 22.641], [5.715, 8.497, 19.61], [1.491, 9.358, 17.596], [3.647, 5.34, 20.97], [5.88, 3.524, 24.228], [5.058, 4.094, 16.256], [8.436, 8.997, 21.044], [7.027, 5.275, 24.658], [3.587, 1.628, 20.987], [2.102, 3.52, 22.839], [9.843, 8.774, 24.613], [0.709, 5.429, 17.608], [10.258, 3.332, 19.071], [1.789, 1.767, 24.653], [9.171, -0.01, 18.847], [5.88, 7.025, 24.226], [6.219, 3.719, 20.056], [0.473, 4.675, 13.272], [4.309, 7.089, 20.267], [3.278, 3.25, 16.614], [3.514, 8.772, 21.081], [3.219, 1.77, 23.122], [7.03, 1.776, 24.664], [7.352, 0.027, 22.847], [4.14, 3.462, 20.454], [7.027, 8.776, 24.659], [3.218, 5.272, 23.121], [7.383, 9.606, 19.393], [2.099, 7.02, 22.834], [8.47, 8.776, 23.14], [0.26, 8.775, 19.994], [4.321, 3.09, 18.46], [1.68, 2.334, 17.745], [4.626, 0.023, 22.64], [9.847, 1.767, 24.61], [9.878, 0.014, 22.654], [9.525, 7.044, 20.488], [10.052, 8.756, 18.001], [8.434, 1.542, 16.349], [9.826, 9.709, 16.133], [8.433, 9.166, 12.192], [2.813, 5.368, 13.002], [0.139, 7.184, 16.869], [9.465, 7.357, 10.882], [1.154, 2.637, 19.153], [0.27, 6.078, 19.425], [1.581, 6.185, 14.933], [7.314, 6.198, 14.489], [1.246, 8.479, 15.177], [5.744, 7.956, 16.907], [2.777, 7.565, 18.992], [8.661, 3.506, 13.954], [3.661, 9.906, 18.578], [6.188, 5.692, 13.488], [2.836, 8.745, 18.006], [1.766, 4.965, 14.111], [5.018, 9.983, 16.118], [9.813, 8.559, 11.788], [2.1, 3.568, 19.887], [2.894, 9.954, 14.622], [4.17, 0.149, 15.077], [3.609, 1.52, 9.747], [3.88, 1.589, 15.447], [6.985, 7.6, 14.881]]}, "notes_on_the_results": {"known_limit": "Where our DFT code holds a lanthanide's 4f shell in the core, it uses pslibrary's PAW files with an added f projector. That projector was set by agreement with VASP, so a repeat in VASP isn't wholly independent. "}, "run_times": ["melt and quench of 2 cells with the learned potential PET-MAD, 64 runs (170 atoms): 2,153 to 7,219 s each on 4 vCPUs (AMD EPYC, Intel Xeon).", "r²SCAN relaxation in our DFT code, 128 runs (170 atoms): 154 to 1,458 s each on 16 vCPUs (AMD EPYC, Intel Xeon).", "HSE06 single point in our DFT code, 4 runs (170 atoms): 589 to 889 s each on 16 vCPUs (AMD EPYC, Intel Xeon)."]}